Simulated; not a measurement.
{"series": "Ions by the loss of iPr from SnMeₙ(iPr), in the gas", "what_changes": "the number of Me ligands, n", "about": "These values are gathered from the members' own records, and the series may have further members that aren't given here. A pair of members is compared in the methods that have both. The methods disagree on it if two put it in opposite orders, each by more than any stated margin, and it's otherwise too close to tell if one is within that margin. Signs are counted likewise. A percentage is null where the mean size is within the margin. Agreement between methods doesn't show that they're right.", "quantities": [{"quantity": "the threshold at 0 K of dissociative attachment, with the electron on what is lost, in eV", "methods_and_checks": ["A threshold is the least energy that an electron has to bring for the parts at rest, with no barrier or resonance calculated, and a negative one means that the step gives out energy. Single points in PySCF, in a triple-zeta basis with diffuse functions (quadruple zeta for CCSD(T)), on ωB97X-D3(BJ) structures, with a shared spin–orbit shift and, unless the value is vertical, zero-point energy. A member may never have been made. Each ion has the lowest form that any start reached. Other isomers weren't searched for, and may lie lower. Thresholds of attachment aren't checked against measurements."], "members": [{"member": "e⁻ + Sn(iPr) → Sn + iPr⁻", "note": "One determinant may give only part of the spin–orbit lowering of the free Sn, so thresholds that produce it may be too high.", "ωB97M-V": 2.13, "PBE0-D3(BJ)": 2.2, "r²SCAN-D4": 2.1, "B2GP-PLYP-D3(BJ)": 2.23, "CCSD(T)": 2.11}, {"member": "e⁻ + SnMe2(iPr) → SnMe2 + iPr⁻", "ωB97M-V": 1.62, "PBE0-D3(BJ)": 1.73, "r²SCAN-D4": 1.67, "B2GP-PLYP-D3(BJ)": 1.65, "CCSD(T)": 1.61}, {"member": "e⁻ + SnMe3(iPr) → SnMe3 + iPr⁻", "ωB97M-V": 2.94, "PBE0-D3(BJ)": 2.91, "r²SCAN-D4": 2.73, "B2GP-PLYP-D3(BJ)": 2.99, "CCSD(T)": 2.97}], "agreement": {"margin": 0.05, "all methods": {"on_each_member's_sign": {"agree": 3, "disagree": 0}, "on_each_pair's_order": {"agree": 3, "disagree": 0}}, "PBE0-D3(BJ) against ωB97M-V": {"on_each_member's_sign": {"agree": 3, "disagree": 0}, "on_each_pair's_order": {"agree": 3, "disagree": 0}, "mean_difference": 0.05, "mean_absolute_difference_as_percent_of_the_mean_size": 3.1, "mean_absolute_difference_in_changes_between_members_as_percent_of_their_mean_size": 10.6}, "r²SCAN-D4 against ωB97M-V": {"on_each_member's_sign": {"agree": 3, "disagree": 0}, "on_each_pair's_order": {"agree": 3, "disagree": 0}, "mean_difference": -0.0633, "mean_absolute_difference_as_percent_of_the_mean_size": 4.3, "mean_absolute_difference_in_changes_between_members_as_percent_of_their_mean_size": 19.7}, "B2GP-PLYP-D3(BJ) against ωB97M-V": {"on_each_member's_sign": {"agree": 3, "disagree": 0}, "on_each_pair's_order": {"agree": 3, "disagree": 0}, "mean_difference": 0.06, "mean_absolute_difference_as_percent_of_the_mean_size": 2.7, "mean_absolute_difference_in_changes_between_members_as_percent_of_their_mean_size": 5.3}, "CCSD(T) against ωB97M-V": {"on_each_member's_sign": {"agree": 3, "disagree": 0}, "on_each_pair's_order": {"agree": 3, "disagree": 0}, "mean_difference": 0.0, "mean_absolute_difference_as_percent_of_the_mean_size": 0.9, "mean_absolute_difference_in_changes_between_members_as_percent_of_their_mean_size": 3.8}}}, {"quantity": "the threshold at 0 K of dissociative ionisation, in eV", "methods_and_checks": ["A threshold is the least energy that an electron has to bring for the parts at rest, with no barrier or resonance calculated, and a negative one means that the step gives out energy. Single points in PySCF, in a triple-zeta basis with diffuse functions (quadruple zeta for CCSD(T)), on ωB97X-D3(BJ) structures, with a shared spin–orbit shift and, unless the value is vertical, zero-point energy. A member may never have been made. Each ion has the lowest form that any start reached. Other isomers weren't searched for, and may lie lower. The check that follows covers only the members that are marked as within it. On 16 measured thresholds of dissociative ionisation (of halomethanes, three hydrides and three carbonyls), ωB97M-V is off by a mean of 0.25 eV (2.1%), which passes the limit of 3% that was set beforehand, as do its trends."], "members": [{"member": "e⁻ + Sn(iPr) → Sn⁺ + iPr + 2 e⁻", "ωB97M-V": 8.88, "PBE0-D3(BJ)": 8.95, "r²SCAN-D4": 8.93, "B2GP-PLYP-D3(BJ)": 8.94, "CCSD(T)": 9.02}, {"member": "e⁻ + SnMe2(iPr) → SnMe2⁺ + iPr + 2 e⁻", "ωB97M-V": 8.99, "PBE0-D3(BJ)": 8.88, "r²SCAN-D4": 8.8, "B2GP-PLYP-D3(BJ)": 8.97, "CCSD(T)": 9.15}, {"member": "e⁻ + SnMe3(iPr) → SnMe3⁺ + iPr + 2 e⁻", "ωB97M-V": 8.95, "PBE0-D3(BJ)": 8.8, "r²SCAN-D4": 8.71, "B2GP-PLYP-D3(BJ)": 8.93, "CCSD(T)": 9.1}], "agreement": {"margin": 0.05, "all methods": {"on_each_member's_sign": {"agree": 3, "disagree": 0}, "on_each_pair's_order": {"agree": 0, "disagree": 2, "too_close_to_tell": 1}}, "PBE0-D3(BJ) against ωB97M-V": {"on_each_member's_sign": {"agree": 3, "disagree": 0}, "on_each_pair's_order": {"agree": 0, "disagree": 2, "too_close_to_tell": 1}, "mean_difference": -0.0633, "mean_absolute_difference_as_percent_of_the_mean_size": 1.2, "mean_absolute_difference_in_changes_between_members_as_percent_of_their_mean_size": 200.0}, "r²SCAN-D4 against ωB97M-V": {"on_each_member's_sign": {"agree": 3, "disagree": 0}, "on_each_pair's_order": {"agree": 0, "disagree": 2, "too_close_to_tell": 1}, "mean_difference": -0.127, "mean_absolute_difference_as_percent_of_the_mean_size": 1.8, "mean_absolute_difference_in_changes_between_members_as_percent_of_their_mean_size": 263.6}, "B2GP-PLYP-D3(BJ) against ωB97M-V": {"on_each_member's_sign": {"agree": 3, "disagree": 0}, "on_each_pair's_order": {"agree": 0, "disagree": 0, "too_close_to_tell": 3}, "mean_difference": 0.00667, "mean_absolute_difference_as_percent_of_the_mean_size": 0.4, "mean_absolute_difference_in_changes_between_members_as_percent_of_their_mean_size": 72.7}, "CCSD(T) against ωB97M-V": {"on_each_member's_sign": {"agree": 3, "disagree": 0}, "on_each_pair's_order": {"agree": 2, "disagree": 0, "too_close_to_tell": 1}, "mean_difference": 0.15, "mean_absolute_difference_as_percent_of_the_mean_size": 1.7, "mean_absolute_difference_in_changes_between_members_as_percent_of_their_mean_size": 18.2}}}, {"quantity": "the threshold at 0 K of dissociative attachment, with the electron on what remains, in eV", "methods_and_checks": ["A threshold is the least energy that an electron has to bring for the parts at rest, with no barrier or resonance calculated, and a negative one means that the step gives out energy. Single points in PySCF, in a triple-zeta basis with diffuse functions (quadruple zeta for CCSD(T)), on ωB97X-D3(BJ) structures, with a shared spin–orbit shift and, unless the value is vertical, zero-point energy. A member may never have been made. Each ion has the lowest form that any start reached. Other isomers weren't searched for, and may lie lower. Thresholds of attachment aren't checked against measurements."], "members": [{"member": "e⁻ + Sn(iPr) → Sn⁻ + iPr", "ωB97M-V": 0.73, "PBE0-D3(BJ)": 0.54, "r²SCAN-D4": 0.31, "B2GP-PLYP-D3(BJ)": 0.76, "CCSD(T)": 0.65}, {"member": "e⁻ + SnMe2(iPr) → SnMe2⁻ + iPr", "ωB97M-V": 0.62, "PBE0-D3(BJ)": 0.54, "r²SCAN-D4": 0.36, "B2GP-PLYP-D3(BJ)": 0.6, "CCSD(T)": 0.62}, {"member": "e⁻ + SnMe3(iPr) → SnMe3⁻ + iPr", "ωB97M-V": 1.09, "PBE0-D3(BJ)": 1.03, "r²SCAN-D4": 0.8, "B2GP-PLYP-D3(BJ)": 1.08, "CCSD(T)": 1.11}], "agreement": {"margin": 0.05, "all methods": {"on_each_member's_sign": {"agree": 3, "disagree": 0}, "on_each_pair's_order": {"agree": 2, "disagree": 0, "too_close_to_tell": 1}}, "PBE0-D3(BJ) against ωB97M-V": {"on_each_member's_sign": {"agree": 3, "disagree": 0}, "on_each_pair's_order": {"agree": 2, "disagree": 0, "too_close_to_tell": 1}, "mean_difference": -0.11, "mean_absolute_difference_as_percent_of_the_mean_size": 13.5, "mean_absolute_difference_in_changes_between_members_as_percent_of_their_mean_size": 27.7}, "r²SCAN-D4 against ωB97M-V": {"on_each_member's_sign": {"agree": 3, "disagree": 0}, "on_each_pair's_order": {"agree": 2, "disagree": 0, "too_close_to_tell": 1}, "mean_difference": -0.323, "mean_absolute_difference_as_percent_of_the_mean_size": 39.8, "mean_absolute_difference_in_changes_between_members_as_percent_of_their_mean_size": 34.0}, "B2GP-PLYP-D3(BJ) against ωB97M-V": {"on_each_member's_sign": {"agree": 3, "disagree": 0}, "on_each_pair's_order": {"agree": 3, "disagree": 0}, "mean_difference": 0.0, "mean_absolute_difference_as_percent_of_the_mean_size": 2.5, "mean_absolute_difference_in_changes_between_members_as_percent_of_their_mean_size": 10.6}, "CCSD(T) against ωB97M-V": {"on_each_member's_sign": {"agree": 3, "disagree": 0}, "on_each_pair's_order": {"agree": 2, "disagree": 0, "too_close_to_tell": 1}, "mean_difference": -0.02, "mean_absolute_difference_as_percent_of_the_mean_size": 4.1, "mean_absolute_difference_in_changes_between_members_as_percent_of_their_mean_size": 21.3}}}]}